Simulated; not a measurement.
{"formula": "Zn3Al2SeS5", "space_group": "R3", "property": "Seebeck coefficient against doping and temperature", "of": {"carriers": "electrons"}, "method": {"name": "Boltzmann equation at a constant relaxation time, on r²SCAN's bands with spin–orbit coupling", "program": "The DFT code and BoltzTraP2 26.3.1", "known_error": "In our only tests with gaps over 1 eV in r²SCAN, on three oxides and TiCoSb, whose gaps reach 2.2 eV, it fell short of all 14 measured coefficients, typically by a third."}, "notes": ["BoltzTraP2 interpolated the bands from 162 k-points that symmetry leaves distinct, and misses further points near the edges by about 1 meV.", "Each mass is that of one parabolic band with as many electrons and the same conductivity or Seebeck coefficient.", "The values without an axis are for grains of all orientations side by side.", "While one sign of carrier conducts, the coefficient depends on how the relaxation time changes with energy, and not on its length. The second set of values has scattering in proportion to the density of states, which in doped crystals missed measurements by more, nearly always falling short, and sometimes had the wrong sign.", "Doping only moves the Fermi level in the static crystal's bands, which is crude at 10²¹ per cm³. Phonon drag and polarons are left out, and whether the crystal can be so doped or so heated isn't calculated.", "The remaining notes are on the crystal's structure and ground state.", "The gap in r²SCAN is typically 20 to 30% too narrow, by our tests."], "caution": "Some of these results are doubtful; see the notes after them.", "values": {"net_doping_per_cm3": [1e+18, 1e+19, 1e+20, 1e+21], "seebeck_coefficient_microvolt_per_K": {"300 K": [-309, -132, -41, null], "600 K": [-403, -215, -105, null], "900 K": [-488, -298, -169, null]}, "seebeck_coefficient_with_scattering_by_density_of_states_microvolt_per_K": {"300 K": [-260, -94, -5, null], "600 K": [-346, -160, -15, null], "900 K": [-401, -208, -45, null]}, "seebeck_coefficient_by_axis_microvolt_per_K": {"a": {"300 K": [-309, -132, -40, null], "600 K": [-403, -215, -104, null], "900 K": [-487, -298, -168, null]}, "c": {"300 K": [-309, -132, -42, null], "600 K": [-403, -215, -108, null], "900 K": [-488, -298, -170, null]}}, "conductivity_over_relaxation_time_1e18_per_ohm_m_s": {"300 K": [0.12, 1.1, 9.3, null], "600 K": [0.11, 1.1, 8.8, null], "900 K": [0.097, 0.95, 8.0, null]}, "conductivity_over_relaxation_time_by_axis_1e18_per_ohm_m_s": {"a": {"300 K": [0.12, 1.1, 9.6, null], "600 K": [0.11, 1.1, 9.0, null], "900 K": [0.099, 0.97, 8.1, null]}, "c": {"300 K": [0.11, 1.1, 8.9, null], "600 K": [0.1, 1.0, 8.5, null], "900 K": [0.093, 0.91, 7.7, null]}}, "fermi_level_above_the_conduction_band_bottom_eV": {"300 K": [-0.02, 0.06, 0.29, null], "600 K": [-0.11, 0.03, 0.26, null], "900 K": [-0.23, -0.04, 0.21, null]}, "conductivity_mass_in_electron_masses": {"300 K": [0.24, 0.25, 0.3, null], "600 K": [0.26, 0.26, 0.32, null], "900 K": [0.29, 0.3, 0.35, null]}, "seebeck_mass_in_electron_masses": {"300 K": [0.24, 0.24, 0.29, null], "600 K": [0.25, 0.25, 0.41, null], "900 K": [0.32, 0.33, 0.52, null]}, "highest_power_factor_over_relaxation_time_1e10_W_per_m_K2_s": {"300 K": 12, "600 K": 32, "900 K": 48}, "doping_at_that_power_factor_per_cm3": {"300 K": 5e+20, "600 K": 6e+20, "900 K": 6e+20}, "seebeck_coefficient_at_that_power_factor_microvolt_per_K": {"300 K": -58, "600 K": -93, "900 K": -117}, "with_a_coefficient_of_at_least_100_microvolt_per_K": {"highest_power_factor_over_relaxation_time_1e10_W_per_m_K2_s": {"300 K": 2.0, "600 K": 32}, "doping_at_that_power_factor_per_cm3": {"300 K": 1e+19, "600 K": 5e+20}, "seebeck_coefficient_at_that_power_factor_microvolt_per_K": {"300 K": -132, "600 K": -100}}, "gap_of_these_bands_eV": 2.87}, "structure": {"cell": {"a": 6.637, "c": 18.379}, "sites": [["Zn", "9b", 0.0062, 0.3238, 0], ["Al", "3a", 0, 0, 0.165], ["Al", "3a", 0, 0, 0.5028], ["Se", "3a", 0, 0, 0.9435], ["S", "3a", 0, 0, 0.2894], ["S", "3a", 0, 0, 0.6277], ["S", "9b", 0.0244, 0.336, 0.1271]], "relaxed_in": "r²SCAN", "starting_structure": "a calculated one, made by putting other elements into a structure from the Materials Project or the Crystallography Open Database and relaxing it with the learned potential PET-OMat"}, "ground_state": {"method": "r²SCAN", "program": "dft", "energy_above_hull_meV_per_atom": 28, "magnetic_order": "none"}, "notes_on_the_results": {"notes": ["The bands have a gap of 2.87 eV, against a gap of 2.90 eV without spin–orbit coupling.", "Within 0.3 eV of their bottom, the conduction bands have minima at Γ (one valley).", "A null Seebeck coefficient at one doping is where the Fermi level would lie over 0.5 eV beyond the gap, which wasn't calculated.", "The highest power factor is sought among the dopings of 10¹⁷ to 10²¹ per cm³ that give the coefficient the carriers' own sign, and leave the Fermi level within 0.5 eV of the gap. At 300 and 600 K its coefficient is under 100 μV/K in size, so the carriers' own conduction of heat would leave a poor thermoelectric."]}, "run_times": {"this_property": ["r²SCAN+SOC single point with band energies, 3 runs (11 atoms, 50 k-points): from 11 s (bands at 27 k-points) to 46 s (bands at 132 k-points) on 16 vCPUs, summing to 89 s.", "BoltzTraP2, band interpolation and Boltzmann transport (11 atoms, 12 bands, 162 irreducible k-points): 8 s on 4 vCPUs (Intel Xeon).", "BoltzTraP2, band interpolation and search for valleys (11 atoms, 12 bands, 162 irreducible k-points): 3 s on 4 vCPUs (Intel Xeon).", "Together these used 24 vCPU-minutes."]}}